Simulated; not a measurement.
{"material": "A free film of polar orthorhombic (Pca2₁) HfO2 with (101) faces, 6 layers of cations thick, at its crystal's own lattice, with 3 × (H2O taken up) on each face of the cell, with 1 × (H⁺ taken off on the polarisation's positive face and H⁺ added on its negative one) in the cell", "series": ["A free film of polar orthorhombic (Pca2₁) HfO2 with (101) faces, at its crystal's own lattice, with 3 × (H2O taken up) on each face of the cell, with 1 × (H⁺ taken off on the polarisation's positive face and H⁺ added on its negative one) in the cell. What changes is the thickness.", "A free film of a compound in the phase polar orthorhombic (Pca2₁) with (101) faces, 6 layers of cations thick, at its crystal's own lattice, with 3 × (H2O taken up) on each face of the cell, with 1 × (H⁺ taken off on the polarisation's positive face and H⁺ added on its negative one) in the cell. What changes is the compound."], "method": "Plane-wave PAW DFT in VASP 6.6.1, with static nuclei and a 600 eV cutoff, on a neutral periodic film of Hf12O30H12 with 14 Å of vacuum and a dipole correction. It was cut from the crystal's r²SCAN+rVV10 structure (indexed on a cell of 5.225, 5.015 and 5.038 Å at 90.0°, 90.0° and 90.0°), with a face of 5.015 × 7.258 Å at 90.0°. Energies are on a 2×1 k-mesh that is shifted off Γ. Levels are on a 2×2 one with Γ, which can miss a band's edge, and so are HSE06's energies, as differences from r²SCAN+rVV10's. One-shot HSE06 is HSE06's energy and levels on r²SCAN+rVV10's orbitals, without self-consistency. There is no vibrational energy, substrate or electrode. The learned potential PET-MAD, with an electrostatic term of ours, relaxed 1338 arrangements of a face on 1 cut of the crystal, with the inside held, and then 48 whole films. It also relaxed 5 starts made from the forms that like films take at another thickness or strain, in a smaller cell or in a like compound. With steps from PET-MAD, r²SCAN+rVV10 relaxed 9 structures, and this is the lowest that keeps the phase. The others ended +0.04, +0.05, +0.05, +0.06, +0.06, +0.09, +0.12 and +0.20 eV from it. No larger cell was searched, and no other phase unless this film or a like one fell into it. Every atom was free, with no symmetry. The other functionals' values are single points on that structure and on its crystal's. By our own marks, a film keeps its phase if at most a twentieth of its middle layers' bonds break, as few are new, and as vectors they lie within 0.35 Å of the crystal's on average. A bond that moves by over 1.2 Å counts as broken.", "known_errors": ["We have no measured energy for this sort of ending.", "The crystals' ionisation energies in HSE06, one-shot or self-consistent, against 9 from photoemission on oxides and GaN: 7% off on average (our mark is 10%), and 3 are too large in size; the changes between them are 71% off (mark 50%), and 24 of 27 go the right way. This missed our marks.", "A search with twice the effort, from another seed, found a lower form, by over 0.02 J/m², in 3 of 34 films with an ending or moved ions that keep their phase. The largest gain was 0.09 J/m², or 8% of their mean surface energy.", "The records give the forms so found, but a film with no such start may have missed as much.", "With hydrogen on the faces, the levels depend on which of several nearly tied arrangements is lowest. In 33 of our first 94 watered films with several forms, those within 0.1 eV of each other differed by over 0.5 eV in the vacuum's step, and by up to 1.9 eV, or 30% of an ionisation energy.", "In PBEsol, Quantum ESPRESSO's energies for each area differ from VASP's by 1.1% on average, in 82 of our bare films.", "On average over the 348 of our bare HfO2 films that had both, one-shot HSE06 differs from self-consistent HSE06 by 0.3% in the energy for each area, +0.05 eV (+0.6%) in the ionisation energy and +0.13 eV (+2.5%) in the gap.", "Another code, our DFT code, with its own PAW files, puts the polar, antipolar and tetragonal crystals' r²SCAN+rVV10 energies over the monoclinic's within 2.1 meV per cation of VASP's, and within 3.5%."], "doubts": ["Some of these results are doubtful; see the notes after them."], "thickness_at_the_crystal's_density_nm": 1.09, "r²SCAN+rVV10_phase": "Of the 53 bonds that its middle has as cut, it has broken 0, and it has made 0 new. As vectors they lie 0.08 Å from the crystal's. The coordination there is 6.8. So it keeps its phase.", "energies": {"about": "The film's energy over that of its crystal and the gases, for the area of its two faces, so it's their mean. The cell takes up 6 H2O, as free molecules at 0 K.", "surface_energy_J_per_m2": {"r²SCAN+rVV10": -0.093, "r²SCAN": -0.147, "PBEsol": -0.197, "LDA": -0.466, "one-shot HSE06": -0.029, "HSE06": -0.035}, "the_compound's_usual_phase": "monoclinic (P2₁/c)", "the_film's_energy_over_that_phase's_crystal_and_the_gases_meV_per_cation": {"r²SCAN+rVV10": 9.4, "r²SCAN": 6.1, "PBEsol": -14.7, "LDA": -127.7, "one-shot HSE06": 60.9, "HSE06": 59.2}, "its_own_crystal's_part_of_that_meV_per_cation": {"r²SCAN+rVV10": 44.8, "r²SCAN": 61.7, "PBEsol": 60.0, "LDA": 48.6, "one-shot HSE06": 71.9, "HSE06": 72.4}, "coverage": "8.24 × (H2O taken up) per nm²", "energy_of_the_change_from_the_bare_film_eV": {"for": "the whole cell", "r²SCAN+rVV10": -11.073, "r²SCAN": -10.132, "PBEsol": -9.757, "LDA": -12.082, "one-shot HSE06": -8.913, "HSE06": -8.908, "methods_agree_on_the_sign": "yes"}}, "r²SCAN+rVV10_stress": {"about": "The film's stress beyond its crystal's, as the mean of its two faces. It's positive where a face would shrink, and x is along the cell's first axis.", "surface_stress_N_per_m": {"xx": 0.54, "yy": 0.92, "xy": -0.78}}, "r²SCAN+rVV10_polarisation": {"the_crystal's_bound_charge_by_formal_charges": "0.91 e on each face of the cell (40 μC/cm²), positive on the bottom", "opposite_charge_of_the_moved_ions_e": 1, "cations'_mean_shift_against_the_anions_along_x_y_and_the_normal_A": {"in_the_crystal": [0.0, -0.199, -0.207], "in_the_film's_middle": [0.004, -0.212, -0.22]}, "about_that_shift": "The film's is the crystal's, plus the mean change in each middle cation's offset from the centre of the 8 anions that are its nearest in the unstrained crystal.", "that_shift_in_the_middle_along_the_crystal's_as_percent_of_it": 106}, "levels_eV": {"the_top's_vacuum_over_the_bottom's": {"r²SCAN+rVV10": 0.19, "r²SCAN": 0.19, "PBEsol": 0.21, "LDA": 0.24, "HSE06": 0.13}, "about_the_edges": "Against the vacuum beside each face. The film's own edges are its last filled and first empty levels, wherever in the film they lie. The crystal's edges are those of the bulk, placed by the mean potential at the middle layers' cations, so they leave out surface states and confinement.", "the_film's_own_edges": {"r²SCAN+rVV10": {"top": {"ionisation_energy": 5.65, "electron_affinity": 1.1}, "bottom": {"ionisation_energy": 5.46, "electron_affinity": 0.91}, "gap": 4.55}, "one-shot HSE06": {"top": {"ionisation_energy": 6.39, "electron_affinity": 1.08}, "bottom": {"ionisation_energy": 6.21, "electron_affinity": 0.89}, "gap": 5.32}, "HSE06": {"top": {"ionisation_energy": 6.3, "electron_affinity": 1.06}, "bottom": {"ionisation_energy": 6.17, "electron_affinity": 0.94}, "gap": 5.24}}, "the_crystal's_edges": {"r²SCAN+rVV10": {"top": {"ionisation_energy": 5.57, "electron_affinity": 0.66}, "bottom": {"ionisation_energy": 5.39, "electron_affinity": 0.47}, "gap": 4.91}, "one-shot HSE06": {"top": {"ionisation_energy": 6.33, "electron_affinity": 0.17}, "bottom": {"ionisation_energy": 6.14, "electron_affinity": -0.02}, "gap": 6.15}, "HSE06": {"top": {"ionisation_energy": 6.25, "electron_affinity": 0.19}, "bottom": {"ionisation_energy": 6.12, "electron_affinity": 0.06}, "gap": 6.06}}, "change_in_the_crystal's_ionisation_energy_from_the_bare_film_as_the_faces'_mean": {"r²SCAN+rVV10": -1.25, "one-shot HSE06": -1.26, "HSE06": -1.25, "methods_agree_on_the_sign": "yes"}}, "r²SCAN+rVV10_structure": {"about": "Coordinations are Hoppe's effective ones, with their weighted bond lengths. An anion's charge is Bader's, with its hydrogens'. A face's anions are those down to 1.2 Å under its outer layer of cations.", "space_group_within_0.05_A": "P1", "its_cut_leaves_two_like_faces": false, "the_crystal": {"coordination": 6.8, "bond_A": 2.131, "bader_charge_e": 2.66, "anions": ["4 O on 3 cations at 2.10 Å, -1.32 e", "4 O on 4 cations at 2.17 Å, -1.34 e"]}, "layers_of_cations_from_the_top": {"coordination": [6.5, 6.9, 6.8, 6.8, 7.0, 6.1], "bond_A": [2.131, 2.135, 2.133, 2.13, 2.159, 2.095], "bader_charge_e": [2.66, 2.67, 2.66, 2.66, 2.67, 2.65]}, "spacings_between_them_A": [1.778, 1.832, 1.771, 1.899, 1.635], "their_changes_from_the_crystal's_percent": [-1.9, 1.0, -2.3, 4.7, -9.8], "each_face's_anions_and_any_foreign_ones_inside": {"top": ["3 O on 3 cations at 2.12 Å, -1.31 e", "1 OH on 1 cation at 2.20 Å, -0.70 e", "2 OH on 2 cations at 2.19 Å, -0.70 e", "2 OH2 on 1 cation at 2.33 Å, +0.00 e"], "bottom": ["1 O on 2 cations at 2.00 Å, -1.28 e", "2 O on 3 cations at 2.10 Å, -1.32 e", "1 OH on 1 cation at 2.08 Å, -0.70 e", "1 OH on 2 cations at 2.27 Å, -0.70 e", "1 OH on 3 cations at 2.28 Å, -0.69 e", "1 OH2 on 1 cation at 2.25 Å, -0.00 e"]}, "cell_A": [[5.015, 0.0, 0.0], [0.0, 7.258, 0.0], [0.0, 0.0, 28.3]], "fractional_positions": {"H": "0.8829 0.8107 0.7520; 0.8290 0.2847 0.7451; 0.7784 0.0728 0.7334; 0.3971 0.6070 0.7333; 0.2633 0.7974 0.7273; 0.1164 0.4903 0.6886; 0.1098 0.0558 0.6875; 0.6729 0.8044 0.3139; 0.8336 0.2297 0.3078; 0.2504 0.8361 0.2657; 0.0861 0.0233 0.2584; 0.1225 0.5706 0.2480", "O": "0.6988 0.1994 0.7326; 0.4417 0.7362 0.7319; 0.9454 0.8682 0.7234; 0.9254 0.4903 0.6943; 0.0888 0.1313 0.6595; 0.4754 0.5076 0.6583; 0.5720 0.0006 0.6579; 0.0716 0.7496 0.6281; 0.9286 0.3705 0.5973; 0.4523 0.2538 0.5958; 0.5402 0.7614 0.5941; 0.9353 0.0076 0.5625; 0.5516 0.5084 0.5337; 0.0821 0.6342 0.5327; 0.4687 0.0210 0.5310; 0.0915 0.2694 0.5016; 0.4623 0.7679 0.4700; 0.9289 0.8948 0.4673; 0.5557 0.2781 0.4653; 0.9246 0.5313 0.4375; 0.0814 0.1732 0.4087; 0.5348 0.0246 0.4044; 0.4504 0.5395 0.4039; 0.0707 0.8082 0.3702; 0.8763 0.4832 0.3455; 0.4055 0.3003 0.3378; 0.5327 0.7959 0.3371; 0.8629 0.1233 0.3276; 0.2531 0.9777 0.2705; 0.2459 0.6301 0.2689", "Hf": "0.7279 0.7404 0.6645; 0.7166 0.2705 0.6540; 0.2797 0.9879 0.6010; 0.2745 0.5235 0.5919; 0.7395 0.2476 0.5357; 0.7401 0.7824 0.5277; 0.2746 0.5035 0.4731; 0.2753 0.0429 0.4652; 0.7366 0.7579 0.4093; 0.7284 0.3013 0.3948; 0.2568 0.0448 0.3483; 0.2451 0.5591 0.3402"}}, "notes_on_the_results": {"doubts": ["The bare film that its change counts from is only metastable, 0.08 J/m² over one that has left the phase, in r²SCAN+rVV10."]}, "run_times": ["a crystal's r²SCAN+rVV10 relaxation in VASP, with steps from PET-MAD (12 atoms): 430 s on 8 vCPUs (AMD EPYC).", "a search of the faces with the learned potential PET-MAD, 5 runs (36 to 54 atoms): 205 to 1,389 s each on 16 vCPUs (AMD EPYC, Intel Xeon).", "a film's r²SCAN+rVV10 relaxation in VASP, with steps from PET-MAD, 12 runs (36 to 54 atoms): 303 to 835 s each on 16 vCPUs (AMD EPYC, Intel Xeon).", "relaxations with the learned potential PET-MAD, 4 runs (36 to 54 atoms): 47 to 64 s each on 8 vCPUs (AMD EPYC).", "a film's single points in VASP, in r²SCAN+rVV10, r²SCAN, PBEsol and the LDA, with Bader's charges by critic2, 2 runs (36 to 54 atoms): 428 to 569 s each on 16 vCPUs (AMD EPYC).", "a film's one-shot HSE06 single point in VASP, after one in r²SCAN+rVV10, 2 runs (36 to 54 atoms): 407 to 588 s each on 16 vCPUs (AMD EPYC, Intel Xeon).", "a film's HSE06 single point in VASP, after one in r²SCAN+rVV10, 2 runs (36 to 54 atoms): 1,748 to 3,109 s each on 32 vCPUs (AMD EPYC).", "a crystal's single points in VASP, in r²SCAN+rVV10, r²SCAN, PBEsol and the LDA, with Bader's charges by critic2, 2 runs (12 atoms): 183 to 257 s each on 8 vCPUs (AMD EPYC).", "a crystal's one-shot HSE06 single point in VASP, after one in r²SCAN+rVV10, 3 runs (12 atoms): 124 to 227 s each on 8 vCPUs (AMD EPYC).", "a crystal's HSE06 single point in VASP, after one in r²SCAN+rVV10, 3 runs (12 atoms): 583 to 751 s each on 32 vCPUs (AMD EPYC).", "a crystal's r²SCAN+rVV10 relaxation in VASP, with steps from PET-MAD (12 atoms): 473 s on 16 vCPUs (AMD EPYC).", "a crystal's single points in VASP, in r²SCAN+rVV10, r²SCAN, PBEsol and the LDA, with Bader's charges by critic2 (12 atoms): 176 s on 16 vCPUs (AMD EPYC).", "a molecule's r²SCAN+rVV10 relaxation in VASP, and its single points in the other functionals (3 atoms): 457 s on 16 vCPUs (AMD EPYC)."]}